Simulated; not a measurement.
{"material": "amorphous HfO₂ on monolayer MoS₂", "family": "amorphous insulators on monolayer channels", "design": {"channel": "MoS2", "host": "Hf", "guest": null, "share": 0.2, "nitrogen": 0}, "what": "one periodic stack of partly crystallised HfO₂ and monolayer MoS₂, with two interfaces", "formula": "Hf37Mo12H8O78S24", "method": "A stack is periodic, with one perfect trigonal prismatic sheet of 12 formula units between the two faces of a film of the insulator. The film was melted and quenched alone by the learned potential PET-MAD, with every mass set to 25 u, and four hydrogens on each face, which extra anions balance (two H₂O in an oxide). Restraints kept it within 21 Å, the anions apart, and each hydrogen on an anion near its face. That potential, with D3's dispersion, laid the sheet on the film and set the stack's height. Then r²SCAN+rVV10 relaxed its atoms for up to about eight steps at Γ, and r²SCAN at one other k-point lined up the sheet and the film's middle by the potentials at their atoms. The insulator's edges are medians over 6 cells of the glass alone, which PET-MAD quenched and r²SCAN relaxed. They are from PBE0 with 1/ε∞ of exact exchange, in one snapshot of PET-MAD's zero-point and 300 K vibrations. The sheet is cut from the 2H crystal, as r²SCAN+rVV10 relaxes that. Its edges are the free sheet's in HSE06, each moved as spin–orbit coupling moves r²SCAN's. The code is our DFT code, but for the crystal, the spin–orbit shifts and the glass's ε∞, which are VASP's.", "check_against_measurements": {"summary": "This method failed its check, against 20 barriers for holes by photoemission on MoS₂ and WS₂ of one or more layers. A change of insulator was 1.31 eV off (root mean square), where 0.5 was allowed and predicting no change gives 1.28. The values were 1.0 eV off, and the worst, one each of TiO₂ and ZnO, 2.5 eV. Three changes of channel on silica were 0.95 eV off, against 0.57. Six conduction edges by internal photoemission were from 0.4 eV too low to 1.4 eV too high. These figures are from before hydrogen was tethered to the anions in the melt. The channel's gap, which the barrier for electrons subtracts, is unchecked, as are the density, the permittivity and the bonds.", "properties": {}}, "caveats": ["The barriers rest on the dipoles of the film's faces, which the potential and the assumed amount of hydrogen set, and the standard errors leave that out. The potential feels no long-range field, and nothing keeps a film unpolarised. So a stack's barriers are for the film's middle, between faces whose own can differ by 2 eV. An insulator that is grown on a sheet may meet it quite differently, and its screening of the sheet's gap isn't included.", "A stack has a gap if r²SCAN gives it over 0.3 eV at its one k-point. The others are averaged in, and the mean is unsound if they are the majority.", "By our own rule, a cell is partly crystallised if its cations' strongest Bragg peak is over half a perfect crystal's. Glassy ones have 0.15 to 0.4 of it, and some lie between.", "The hybrid's gaps of these glasses can miss those of real films by about 2 eV either way. Silica's is 9.9 eV against a measured 8.9 (Afanas'ev and Stesmans, 2000).", "The quick quench leaves defects in some films, such as molecules of water, or silicon with under four anions."], "against_photoemission": "In this design's estimate for four sheets, against channels of more than one layer, the barrier for holes is 0.36 eV above the median of 2 series of measurements (whose values span 0.2 eV).", "this_stack": {"electron_barrier_ev": 2.746, "hole_barrier_ev": 1.396, "r2scan_gap_at_one_k_point_ev": 2.126}, "mean_of_all_stacks": {"electron_barrier_ev": 2.431, "hole_barrier_ev": 1.713, "percent_with_a_gap": 100.0}, "partly_crystallised": true, "strongest_bragg_peak_of_the_cations": 0.504, "closest_pair_across_without_hydrogen": {"atoms": "S–O", "angstrom": 2.94}, "hydrogens_on_no_anion": 0, "quench_ps": 13.8, "structure_from_learned_potential": {"lattice_angstrom": [[11.0, 0.0, 0.0], [-5.5, 9.526, 0.0], [0.0, 0.0, 24.28]], "sites_fractional": [["Mo", 0.1585, 0.6523, 0.0701], ["S", 0.825, 0.3184, 0.0062], ["S", 0.8245, 0.3185, 0.1343], ["Mo", 0.3256, 0.9847, 0.0692], ["S", 0.9918, 0.6507, 0.0058], ["S", 0.9919, 0.6526, 0.1339], ["Mo", 0.1582, 0.1515, 0.0697], ["S", 0.8244, 0.8188, 0.0057], ["S", 0.826, 0.8188, 0.134], ["Mo", 0.3256, 0.4854, 0.0702], ["S", 0.99, 0.1506, 0.0066], ["S", 0.9921, 0.1516, 0.1343], ["Mo", 0.4911, 0.8186, 0.0699], ["S", 0.1583, 0.4849, 0.0063], ["S", 0.1587, 0.4858, 0.1342], ["Mo", 0.4918, 0.3183, 0.0702], ["S", 0.1584, 0.9853, 0.0051], ["S", 0.1576, 0.9827, 0.1318], ["Mo", 0.6588, 0.6523, 0.0701], ["S", 0.3261, 0.3188, 0.0062], ["S", 0.3248, 0.3184, 0.134], ["Mo", 0.8247, 0.9846, 0.0703], ["S", 0.492, 0.6523, 0.0061], ["S", 0.4919, 0.6529, 0.1341], ["Mo", 0.6577, 0.1522, 0.0701], ["S", 0.3248, 0.8178, 0.0056], ["S", 0.325, 0.8192, 0.1338], ["Mo", 0.8252, 0.4851, 0.0701], ["S", 0.4922, 0.1527, 0.0057], ["S", 0.4904, 0.1512, 0.134], ["Mo", 0.9907, 0.8171, 0.0691], ["S", 0.6586, 0.4852, 0.0062], ["S", 0.6582, 0.4856, 0.1342], ["Mo", 0.991, 0.3178, 0.0704], ["S", 0.6583, 0.9856, 0.0062], ["S", 0.6581, 0.9856, 0.1334], ["Hf", 0.8602, 0.8279, 0.6947], ["Hf", 0.1064, 0.5389, 0.4561], ["O", 0.1129, 0.6658, 0.296], ["O", 0.2169, 0.1531, 0.6018], ["O", 0.9843, 0.9787, 0.6377], ["O", 0.2051, 0.7793, 0.6056], ["O", 0.1006, 0.3059, 0.3454], ["O", 0.2845, 0.4939, 0.7652], ["O", 0.7181, 0.5276, 0.3685], ["Hf", 0.7587, 0.9008, 0.4451], ["O", 0.3169, 0.2361, 0.8143], ["O", 0.4168, 0.0281, 0.638], ["O", 0.9834, 0.025, 0.7375], ["Hf", 0.8164, 0.578, 0.4482], ["O", 0.8152, 0.2961, 0.5578], ["Hf", 0.283, 0.4758, 0.337], ["O", 0.5106, 0.6008, 0.3624], ["O", 0.7788, 0.2337, 0.3363], ["O", 0.1029, 0.264, 0.6827], ["O", 0.0965, 0.5362, 0.5476], ["Hf", 0.3117, 0.6668, 0.5672], ["O", 0.1714, 0.0972, 0.3649], ["Hf", 0.7533, 0.0886, 0.5508], ["O", 0.1701, 0.2089, 0.5002], ["O", 0.3673, 0.3648, 0.2989], ["O", 0.7685, 0.8744, 0.3572], ["O", 0.2626, 0.0188, 0.7237], ["O", 0.3005, 0.865, 0.417], ["O", 0.5182, 0.7123, 0.572], ["O", 0.2274, 0.5992, 0.3862], ["Hf", 0.3539, 0.0078, 0.5609], ["O", 0.6518, 0.9974, 0.6224], ["O", 0.3479, 0.6888, 0.6539], ["O", 0.7675, 0.5946, 0.7049], ["Hf", 0.1646, 0.1193, 0.682], ["O", 0.5651, 0.0947, 0.5243], ["O", 0.9277, 0.5351, 0.6198], ["O", 0.5322, 0.7842, 0.8375], ["O", 0.7758, 0.545, 0.533], ["O", 0.3688, 0.8484, 0.5227], ["O", 0.0927, 0.4861, 0.6836], ["O", 0.729, 0.7645, 0.6309], ["O", 0.0334, 0.7925, 0.686], ["O", 0.3565, 0.3128, 0.6911], ["O", 0.9333, 0.5, 0.3962], ["Hf", 0.3251, 0.3264, 0.551], ["Hf", 0.9979, 0.3713, 0.6093], ["O", 0.6366, 0.298, 0.633], ["O", 0.1354, 0.2612, 0.8996], ["Hf", 0.0216, 0.0148, 0.557], ["O", 0.0157, 0.6546, 0.4808], ["O", 0.1733, 0.7063, 0.7453], ["O", 0.3472, 0.9834, 0.3066], ["O", 0.3094, 0.402, 0.4129], ["Hf", 0.9173, 0.6197, 0.328], ["Hf", 0.974, 0.9192, 0.3537], ["O", 0.4325, 0.2186, 0.5391], ["Hf", 0.1136, 0.2288, 0.4193], ["O", 0.6961, 0.8547, 0.7258], ["Hf", 0.6772, 0.662, 0.5567], ["Hf", 0.4644, 0.5891, 0.4471], ["Hf", 0.5685, 0.9306, 0.786], ["O", 0.2997, 0.5802, 0.4884], ["O", 0.725, 0.1115, 0.7558], ["O", 0.1515, 0.9321, 0.539], ["O", 0.9166, 0.4732, 0.7672], ["Hf", 0.5855, 0.7786, 0.3071], ["O", 0.5167, 0.9015, 0.3577], ["Hf", 0.4899, 0.9562, 0.4503], ["O", 0.622, 0.6484, 0.2642], ["O", 0.9499, 0.7556, 0.3948], ["Hf", 0.9288, 0.1775, 0.7345], ["Hf", 0.6477, 0.3328, 0.5489], ["Hf", 0.9524, 0.5856, 0.6994], ["O", 0.4637, 0.0201, 0.816], ["Hf", 0.1097, 0.5173, 0.7808], ["Hf", 0.3033, 0.7921, 0.3435], ["O", 0.704, 0.6922, 0.4641], ["O", 0.0395, 0.3001, 0.7943], ["O", 0.8999, 0.7902, 0.5567], ["O", 0.1719, 0.5311, 0.8598], ["O", 0.5284, 0.2578, 0.2994], ["O", 0.4894, 0.483, 0.5063], ["O", 0.9603, 0.8, 0.2915], ["O", 0.544, 0.8041, 0.4509], ["Hf", 0.5832, 0.4786, 0.3068], ["Hf", 0.2886, 0.4706, 0.6832], ["O", 0.7134, 0.3659, 0.4621], ["Hf", 0.5654, 0.7875, 0.6585], ["O", 1.0, 0.3268, 0.4477], ["O", 0.9612, 0.1809, 0.5741], ["O", 0.6237, 0.9684, 0.2653], ["Hf", 0.4041, 0.1402, 0.779], ["Hf", 0.5727, 0.4288, 0.6787], ["O", 0.7388, 0.0779, 0.4565], ["O", 0.5643, 0.2576, 0.731], ["Hf", 0.0158, 0.6965, 0.5616], ["O", 0.5025, 0.5793, 0.6842], ["O", 0.4279, 0.5143, 0.8721], ["Hf", 0.6307, 0.1393, 0.6777], ["O", 0.5685, 0.467, 0.5981], ["O", 0.5663, 0.1352, 0.4019], ["O", 0.3714, 0.6737, 0.2951], ["O", 0.25, 0.4412, 0.5959], ["O", 0.8044, 0.9383, 0.527], ["Hf", 0.2702, 0.8457, 0.6846], ["O", 0.1719, 0.0915, 0.2448], ["O", 0.7734, 0.5081, 0.2663], ["Hf", 0.3085, 0.1501, 0.303], ["Hf", 0.2519, 0.3672, 0.8368], ["O", 0.9648, 0.0205, 0.4291], ["Hf", 0.579, 0.1035, 0.321], ["Hf", 0.793, 0.2709, 0.4152], ["O", 0.4781, 0.9097, 0.7127], ["O", 0.8462, 0.2447, 0.6691], ["H", 0.6568, 0.9912, 0.2276], ["H", 0.7892, 0.5523, 0.2306], ["H", 0.1244, 0.7002, 0.2587], ["H", 0.1278, 0.008, 0.2227], ["H", 0.5089, 0.6908, 0.8505], ["H", 0.452, 0.5108, 0.9098], ["H", 0.2494, 0.6117, 0.8767], ["H", 0.0563, 0.2716, 0.9088]]}, "structure_after_r2scan": {"lattice_angstrom": [[11.0, 0.0, 0.0], [-5.5, 9.526, 0.0], [0.0, 0.0, 24.28]], "sites_fractional": [["Mo", 0.1468, 0.6239, 0.0705], ["S", 0.8137, 0.291, 0.0062], ["S", 0.8133, 0.2907, 0.1351], ["Mo", 0.3136, 0.957, 0.0698], ["S", 0.9798, 0.6227, 0.0059], ["S", 0.9802, 0.6248, 0.1347], ["Mo", 0.1471, 0.1242, 0.0701], ["S", 0.8125, 0.7905, 0.0058], ["S", 0.8144, 0.7907, 0.1348], ["Mo", 0.3134, 0.4571, 0.0705], ["S", 0.9795, 0.1236, 0.0064], ["S", 0.9809, 0.1239, 0.1349], ["Mo", 0.4796, 0.7904, 0.0704], ["S", 0.1468, 0.4572, 0.0063], ["S", 0.147, 0.4574, 0.135], ["Mo", 0.4796, 0.2906, 0.0708], ["S", 0.1469, 0.9575, 0.0053], ["S", 0.1459, 0.9552, 0.133], ["Mo", 0.6467, 0.6245, 0.0707], ["S", 0.3143, 0.2911, 0.006], ["S", 0.3128, 0.2905, 0.1348], ["Mo", 0.814, 0.9573, 0.0705], ["S", 0.4802, 0.6241, 0.0064], ["S", 0.4797, 0.6241, 0.135], ["Mo", 0.6469, 0.1247, 0.0704], ["S", 0.3133, 0.7898, 0.0057], ["S", 0.3134, 0.7911, 0.1348], ["Mo", 0.8134, 0.4572, 0.0707], ["S", 0.4805, 0.1249, 0.006], ["S", 0.4792, 0.1233, 0.1349], ["Mo", 0.9795, 0.7899, 0.0695], ["S", 0.6464, 0.4574, 0.0064], ["S", 0.6462, 0.4576, 0.1349], ["Mo", 0.9801, 0.2906, 0.0707], ["S", 0.6469, 0.9577, 0.0062], ["S", 0.6473, 0.9576, 0.134], ["Hf", 0.863, 0.8357, 0.6942], ["Hf", 0.1095, 0.5464, 0.4562], ["O", 0.1159, 0.6736, 0.2971], ["O", 0.22, 0.1607, 0.6015], ["O", 0.9884, 0.9855, 0.6371], ["O", 0.2095, 0.7903, 0.6055], ["O", 0.1022, 0.3143, 0.3453], ["O", 0.2866, 0.5011, 0.7652], ["O", 0.7194, 0.5334, 0.3686], ["Hf", 0.761, 0.9083, 0.4454], ["O", 0.3241, 0.2485, 0.8141], ["O", 0.4221, 0.0369, 0.6378], ["O", 0.986, 0.0343, 0.7364], ["Hf", 0.8177, 0.585, 0.4487], ["O", 0.8186, 0.3039, 0.5576], ["Hf", 0.2838, 0.4823, 0.3361], ["O", 0.5144, 0.6093, 0.3615], ["O", 0.7826, 0.2428, 0.3357], ["O", 0.1051, 0.2723, 0.6814], ["O", 0.1003, 0.5458, 0.5475], ["Hf", 0.3152, 0.6753, 0.5669], ["O", 0.1736, 0.1049, 0.3629], ["Hf", 0.7567, 0.0965, 0.5507], ["O", 0.1758, 0.2195, 0.4999], ["O", 0.3697, 0.3724, 0.2977], ["O", 0.7719, 0.8817, 0.3576], ["O", 0.267, 0.0285, 0.7233], ["O", 0.3035, 0.8728, 0.4169], ["O", 0.5209, 0.72, 0.5715], ["O", 0.2332, 0.6075, 0.3866], ["Hf", 0.3576, 0.0159, 0.561], ["O", 0.6563, 0.0065, 0.6223], ["O", 0.3507, 0.6977, 0.6535], ["O", 0.7697, 0.6016, 0.7043], ["Hf", 0.1675, 0.1281, 0.6815], ["O", 0.568, 0.1018, 0.5242], ["O", 0.9313, 0.5436, 0.6193], ["O", 0.5447, 0.7995, 0.8394], ["O", 0.776, 0.5519, 0.5329], ["O", 0.3718, 0.8558, 0.5223], ["O", 0.095, 0.4935, 0.6831], ["O", 0.7327, 0.7732, 0.6305], ["O", 0.0355, 0.7998, 0.6861], ["O", 0.3586, 0.3217, 0.6899], ["O", 0.9365, 0.5074, 0.3958], ["Hf", 0.33, 0.3351, 0.5517], ["Hf", 0.0013, 0.379, 0.6088], ["O", 0.6408, 0.3073, 0.633], ["O", 0.1386, 0.2671, 0.8995], ["Hf", 0.0248, 0.0223, 0.5565], ["O", 0.0172, 0.6608, 0.4806], ["O", 0.1769, 0.7137, 0.7445], ["O", 0.3508, 0.992, 0.3071], ["O", 0.3135, 0.4091, 0.4112], ["Hf", 0.9194, 0.6263, 0.3286], ["Hf", 0.9767, 0.926, 0.355], ["O", 0.4361, 0.226, 0.5396], ["Hf", 0.1181, 0.2368, 0.4194], ["O", 0.6984, 0.8625, 0.7258], ["Hf", 0.6803, 0.6708, 0.5566], ["Hf", 0.4659, 0.5957, 0.4466], ["Hf", 0.5745, 0.9394, 0.7852], ["O", 0.3019, 0.5861, 0.4883], ["O", 0.7295, 0.1208, 0.7553], ["O", 0.1552, 0.9407, 0.5385], ["O", 0.9203, 0.481, 0.7672], ["Hf", 0.5889, 0.7864, 0.3072], ["O", 0.5204, 0.9092, 0.3581], ["Hf", 0.493, 0.9635, 0.4501], ["O", 0.6267, 0.6583, 0.2636], ["O", 0.9512, 0.761, 0.3949], ["Hf", 0.9336, 0.1879, 0.7338], ["Hf", 0.6512, 0.3404, 0.5489], ["Hf", 0.9546, 0.5927, 0.699], ["O", 0.4686, 0.0288, 0.8147], ["Hf", 0.113, 0.5269, 0.7815], ["Hf", 0.3083, 0.8008, 0.3435], ["O", 0.7068, 0.7005, 0.464], ["O", 0.0443, 0.3082, 0.7942], ["O", 0.9033, 0.7976, 0.556], ["O", 0.1761, 0.5414, 0.8605], ["O", 0.5322, 0.2667, 0.2988], ["O", 0.4913, 0.4891, 0.505], ["O", 0.967, 0.8102, 0.2918], ["O", 0.5465, 0.8113, 0.4508], ["Hf", 0.5856, 0.4875, 0.3067], ["Hf", 0.2912, 0.4794, 0.6831], ["O", 0.7183, 0.3732, 0.4621], ["Hf", 0.5683, 0.7954, 0.6583], ["O", 0.0043, 0.3346, 0.4473], ["O", 0.9644, 0.1886, 0.5737], ["O", 0.6283, 0.978, 0.2659], ["Hf", 0.4074, 0.1485, 0.779], ["Hf", 0.5748, 0.4364, 0.6784], ["O", 0.7416, 0.0853, 0.4562], ["O", 0.5662, 0.2653, 0.7307], ["Hf", 0.0198, 0.705, 0.5615], ["O", 0.5052, 0.5884, 0.684], ["O", 0.4295, 0.5245, 0.8722], ["Hf", 0.6348, 0.1485, 0.6778], ["O", 0.5689, 0.4745, 0.5979], ["O", 0.5706, 0.144, 0.4016], ["O", 0.3755, 0.6823, 0.2944], ["O", 0.254, 0.4502, 0.5957], ["O", 0.8061, 0.945, 0.5272], ["Hf", 0.2744, 0.855, 0.6842], ["O", 0.1827, 0.0933, 0.2403], ["O", 0.7769, 0.522, 0.2653], ["Hf", 0.3123, 0.1581, 0.3018], ["Hf", 0.255, 0.3759, 0.8366], ["O", 0.9682, 0.0287, 0.4295], ["Hf", 0.5828, 0.1133, 0.321], ["Hf", 0.7972, 0.2789, 0.4147], ["O", 0.4817, 0.9169, 0.7126], ["O", 0.8495, 0.2539, 0.6685], ["H", 0.6654, 0.0034, 0.229], ["H", 0.7938, 0.5795, 0.2329], ["H", 0.1263, 0.7119, 0.2604], ["H", 0.1166, 0.9957, 0.2332], ["H", 0.5162, 0.7037, 0.8507], ["H", 0.4613, 0.5232, 0.909], ["H", 0.2553, 0.6199, 0.8778], ["H", 0.0487, 0.2585, 0.9063]]}, "definitions": "The barrier for holes is the channel's valence edge less the insulator's, and that for electrons is the insulator's conduction edge less the channel's. By our own rule, the glass's valence edge passes over one filled level for every 20 anions, which in oxides usually puts it 0.2 to 0.7 eV under the highest, and with nitrogen can put it further. Its conduction edge passes over up to as many empty levels that are spread over fewer than ten atoms.", "run_times": ["r²SCAN and HSE06 on the channel in our DFT code, 2 runs (3 to 12 atoms): 8 to 30 s each on 16 vCPUs (AMD EPYC, Intel Xeon).", "melt, quench and vibrations of the glass with PET-MAD, 6 runs (99 atoms): 858 to 1,550 s each on 4 vCPUs (AMD EPYC, Intel Xeon).", "r²SCAN relaxation of the glass in our DFT code, 6 runs (99 atoms): 121 to 575 s each on 16 vCPUs (AMD EPYC, Intel Xeon).", "levels of the glass in our DFT code, once with HSE06 and twice with dielectric-dependent PBE0, 6 runs (99 atoms): 457 to 883 s each on 16 vCPUs (AMD EPYC, Intel Xeon).", "melt and quench of the film with PET-MAD, 16 runs (123 atoms): 1,897 to 2,821 s each on 4 vCPUs (AMD EPYC).", "relaxation of the sheet on the film with PET-MAD and D3, 16 runs (159 atoms): 453 to 829 s each on 4 vCPUs (AMD EPYC).", "r²SCAN+rVV10 relaxation of the stack in our DFT code, 16 runs (159 atoms): 71 to 207 s each on 16 vCPUs (AMD EPYC, Intel Xeon)."]}